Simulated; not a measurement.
{"formula": "Y3Pd7", "space_group": "C2/m", "property": "electric field gradients and quadrupole couplings", "method": {"name": "r²SCAN", "program": "dft", "known_error": "In our tests on 74 crystals, 83 quadrupole couplings of various elements lay typically 10% from the measured ones, and within 25% four times in five, though small ones can be far off."}, "notes": ["The gradients are for atoms at rest. Vzz is the tensor's principal value of largest size. A site's number counts its element's sites in the structure's order."], "values": {"sites": {"Y1": {"Vzz_1e21_V_per_m2": -2.65, "asymmetry": 0.26, "Vzz_axis": "towards a neighbouring Pd"}, "Y2": {"Vzz_1e21_V_per_m2": 2.87, "asymmetry": 0.65, "Vzz_axis": "at 60° to its shortest bond (to Pd)"}, "Pd1": {"Vzz_1e21_V_per_m2": null}, "Pd2": {"Vzz_1e21_V_per_m2": null}, "Pd3": {"Vzz_1e21_V_per_m2": null}, "Pd4": {"Vzz_1e21_V_per_m2": null}}}, "structure": {"cell": {"a": 15.33, "b": 4.178, "c": 5.811, "beta": 104.52}, "sites": [["Y", "2a", 0, 0, 0], ["Y", "4i", 0.1879, 0, 0.6346], ["Pd", "2c", 0, 0, 0.5], ["Pd", "4i", 0.1983, 0, 0.1264], ["Pd", "4i", 0.4001, 0, 0.6823], ["Pd", "4i", 0.4021, 0, 0.1849]], "relaxed_in": "r²SCAN", "starting_structure": "a calculated one from the Alexandria database"}, "ground_state": {"method": "r²SCAN", "program": "dft", "energy_above_hull_meV_per_atom": 27, "magnetic_order": "none"}, "notes_on_the_results": {"notes": ["In 10²¹ V/m², Vzz comes out as −11.7 (asymmetry 0.43) at Pd1, +9.43 (asymmetry 0.16) at Pd2, −9.99 (asymmetry 0.27) at Pd3 and −11.3 (asymmetry 0.29) at Pd4. That isn't given as a value, since it's what is left of large parts that cancel, on which our codes have disagreed."]}, "run_times": {"this_property": ["r²SCAN single point with electric field gradients, 2 runs (10 atoms): 29 s (1,125 k-points) and 55 s (2,520 k-points) on 16 vCPUs."]}}